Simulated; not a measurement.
{"formula": "KGe3TaO9", "space_group": "P-6c2", "property": "large polarons", "method": {"name": "r²SCAN, by Fröhlich's model and Feynman's solution of it, from the band masses, the Born charges and the vibrations at Γ", "program": "dft", "known_error": "In our tests on six simple semiconductors and halides, the electrons' coupling lay within 20% of the value that follows from measurements in five (listed by Devreese, arXiv:cond-mat/0004497) and was half of it in CuCl (whose measured phonon we took from memory), and holes, edges of d or f bands and compounds of Pb, Bi or Po weren't tested."}, "notes": ["Spin–orbit coupling is left out. Where an edge is made of the levels of Ta, other than s levels, it can change that carrier's mass severalfold, and the other values change with the mass.", "Masses are in electron masses, at the polar phonons' energy from each band edge, and α is the Fröhlich coupling. The model leaves out short-range forces, which can trap a carrier whatever its α.", "The remaining notes are on the crystal's structure and ground state.", "In a wide-gap oxide of Ti, V, Nb, Ta, Mo or W, the gap in r²SCAN is typically 0 to 15% below the measured edge of absorption, by our tests."], "structure": {"cell": {"a": 6.99, "c": 10.215}, "sites": [["K", "2a", 0, 0, 0], ["Ge", "6k", 0.4485, 0.0429, 0.25], ["Ta", "2c", "1/3", "2/3", 0], ["O", "6k", 0.4013, 0.2676, 0.25], ["O", "12l", 0.1066, 0.429, 0.1099]], "relaxed_in": "r²SCAN", "starting_structure": "a measured one from the Crystallography Open Database"}, "values": {"electron_frohlich_coupling": 2.85, "electron_polaron_binding_meV": 178, "electron_polaron_mass_m_e": 1.1, "hole_frohlich_coupling": 8.01, "hole_polaron_binding_meV": null, "hole_polaron_mass_m_e": null, "mean_longitudinal_polar_phonon_meV": 60}, "ground_state": {"method": "r²SCAN", "program": "dft", "energy_above_hull_meV_per_atom": 12, "magnetic_order": "none"}, "notes_on_the_results": {"notes": ["ε∞ is 3.01 and ε₀ is 9.62, and 1/ε∞ − 1/ε₀, as a mean over directions, is 0.228. The longitudinal polar modes that screen most lie between 28 and 115 meV. One mean stands for them only roughly.", "Electrons, at Γ: the conductivity mass is 0.62, and α uses ⟨√m⟩² = 0.61. Summed over the polar modes, α is 2.85, and with a mean phonon of 60 meV the length √(ħ/2mω) is 10.2 Å. The polaron is bound by 178 meV, and its mass is 1.1.", "Holes, at M: the conductivity mass is 3.5, and α uses ⟨√m⟩² = 4.8. Summed over the polar modes, α is 8.01, and with a mean phonon of 60 meV the length √(ħ/2mω) is 3.7 Å. The polaron is bound by 580 meV, and its mass is 250. With the band's anisotropy, the coupling adds to the polaron's mass, to first order, as α = 11.69 would in a round band. By direction and band, the masses run from about 1.5 to 23 or more, so one mass stands for them only roughly. The polaron's binding and mass count as no value, since so strongly coupled a carrier may well trap itself and hop, which a large polaron's model doesn't describe.", "Each band within 0.12 eV of an edge is calculated out to 0.4 Å⁻¹ from it, and interpolated smoothly between the calculated directions. The conductivity mass is from the carriers' mean squared speed in those bands, by Boltzmann's weights. Their kT is set to two fifths of the phonons' energy, so that a parabolic band's current would be carried at that energy.", "For the coupling and the range of masses, a band is taken as a parabola in each direction, which understates α and the polaron's mass where it flattens further out. Where it doesn't reach the phonons' energy, the parabola is fitted where it comes nearest to that, and is rough. In the coupling, a split-off band counts by its Boltzmann factor at 300 K, or is left out if it's over 0.04 eV away and flat in some direction. A polaron's mass is the conductivity mass times the factor that Feynman's whole solution gives for the ellipsoid that best fits its band."]}, "run_times": {"this_property": ["r²SCAN DFPT Γ-point phonons, permittivity and Born charges with their ground state (28 atoms, 48 k-points, further k-points of its own for the field's response): 1.8 min on 16 vCPUs (AMD EPYC).", "r²SCAN single point with band energies, 2 runs (28 atoms, 48 k-points): 20 s (bands at 42 k-points) and 25 s (bands at 49 k-points) on 16 vCPUs (AMD EPYC).", "Together these used 41 vCPU-minutes."]}}